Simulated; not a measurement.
{"material": "amorphous Fe₇₄B₁₆Mo₁₀", "nominal_atomic_percent": {"B": 16.0, "Fe": 74.0, "Mo": 10.0}, "how_its_cells_were_made": "The learned potential PET-OMat-S 1.0 cooled 4 melts of about 100 atoms (starting temperature 2900 to 3200 K) at 79 to 88 K/ps, with its pressure corrected to DFT's, to 45% of their starting temperature, and then to 300 K in a few ps. VASP, in r²SCAN at one k-point, with collinear spin from a ferromagnetic start, then relaxed each glass's atoms and volume at 0 K. So fast a quench leaves more disorder than a real glass has, and the composition may really crystallise or unmix.", "cell": "Number 1 of 4. One cell's values scatter about the glass's.", "atoms_in_the_cell": {"B": 16, "Fe": 74, "Mo": 10}, "structure": {"method": "A learned potential's quench, relaxed in r²SCAN by VASP.", "cubic_cell_side_angstrom": 10.394, "positions_angstrom": {"B": [[5.11, 9.15, 3.04], [9.02, 8.39, 1.62], [8.38, 5.78, 6.4], [1.7, 7.55, 0.11], [8.75, 0.48, 4.39], [1.27, 0.53, 2.37], [4.77, 5.89, 5.7], [0.41, 5.81, 4.65], [2.69, 6.18, 7.81], [6.68, 1.31, 9.36], [3.97, 6.18, 2.25], [5.4, 6.47, 9.64], [3.77, 2.05, 7.84], [6.43, 8.62, 4.1], [8.96, 1.85, 1.3], [4.43, 9.43, 9.65]], "Fe": [[0.05, 5.07, 6.75], [9.05, 0.07, 2.36], [5.76, 2.77, 4.78], [6.52, 4.71, 6.03], [6.51, 7.1, 5.6], [1.01, 3.54, 5.06], [0.48, 1.26, 0.56], [7.89, 2.29, 3.28], [7.67, 3.66, 1.33], [10.35, 7.13, 2.96], [9.08, 5.15, 9.7], [9.95, 1.6, 5.93], [1.41, 3.14, 2.42], [5.51, 2.73, 2.49], [9.98, 3.57, 0.87], [3.32, 5.82, 10.32], [4.36, 0.82, 3.67], [6.52, 9.74, 9.81], [7.08, 1.07, 1.15], [9.92, 7.43, 0.04], [2.93, 9.52, 2.86], [7.0, 8.93, 1.8], [2.63, 9.76, 0.24], [4.0, 3.62, 9.32], [0.65, 9.14, 1.4], [8.29, 3.97, 7.58], [8.45, 8.46, 3.7], [5.64, 5.26, 1.23], [7.58, 1.76, 5.79], [2.23, 4.12, 7.83], [4.65, 5.61, 7.83], [3.21, 7.75, 8.99], [9.9, 4.53, 3.13], [6.68, 0.27, 3.57], [4.1, 3.68, 6.35], [4.96, 0.07, 1.4], [0.91, 5.59, 1.17], [1.93, 1.21, 4.23], [1.93, 1.75, 6.68], [1.62, 7.7, 4.61], [0.35, 9.75, 6.5], [3.78, 7.64, 6.49], [7.31, 7.41, 10.21], [3.32, 3.1, 4.06], [8.27, 0.97, 7.93], [6.69, 4.71, 9.57], [4.59, 1.04, 9.53], [0.21, 0.69, 8.48], [1.76, 3.7, 10.33], [0.32, 9.73, 4.02], [9.38, 6.76, 8.02], [2.29, 7.45, 2.04], [7.07, 6.28, 7.94], [6.19, 6.93, 2.91], [2.72, 9.65, 5.38], [0.85, 8.88, 9.09], [5.11, 9.47, 5.49], [5.69, 2.76, 0.21], [7.0, 4.55, 3.44], [8.49, 6.09, 4.38], [3.54, 4.14, 1.67], [5.88, 0.29, 7.59], [4.09, 7.44, 4.01], [8.27, 2.53, 9.75], [4.7, 5.01, 3.85], [1.08, 6.02, 9.09], [9.65, 7.62, 5.72], [8.62, 8.94, 8.09], [10.16, 1.9, 3.47], [1.36, 7.65, 7.1], [2.27, 1.66, 9.23], [2.07, 5.37, 3.3], [4.29, 1.28, 5.96], [8.85, 3.83, 5.22]], "Mo": [[7.67, 9.61, 5.9], [3.12, 10.01, 7.82], [3.11, 1.7, 1.41], [2.57, 5.56, 5.68], [6.02, 2.79, 7.83], [5.64, 8.24, 8.11], [0.06, 3.1, 8.55], [4.71, 7.9, 0.89], [8.39, 6.1, 1.7], [8.91, 9.98, 10.31]]}}, "density": {"method": "The volume that VASP's r²SCAN gave after the learned potential's quench.", "known_error": "Against 31 measured amorphous metals it was 3% high on average, and its root-mean-square error in a change was 9%.", "g_per_cm3": 7.79}}